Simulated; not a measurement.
{"formula": "GaTe", "space_group": "C2/m", "property": "orbital make-up of the electronic states", "method": {"name": "r²SCAN+rVV10, with Löwdin's projections of the states", "program": "our DFT code", "known_error": "In our tests on 61 crystals, our DFT code and VASP agreed within 0.05 eV on a centre and 1 point on a share nine times in ten, but another choice of orbitals often changes a share by 10 to 60% of itself, and typically moves a centre by 0.1 eV, or by 0.3 for an early metal's d and 0.7 for a metal's p."}, "notes": ["Our DFT code projects the states on free atoms' orbitals, made orthogonal by Löwdin's method, and our own script averages over energy, so counts and shares are approximate.", "A shell's centre is the mean energy of the middle 80% of its filled states, over all its element's atoms, and its marks are the means around their 10% and 90% points. Its count includes its share of the bonds, so a formally empty shell has one too.", "Energies are from the valence-band top, and states are counted down to −17 eV. A shell may have gaps between its marks, so its centre is a mean and needn't be a level. Weight in a distant band can pull a mark far out, and the centre too.", "The shares of the highest filled and the lowest empty state are means over any states that are degenerate with them. Those within 0.3 eV can differ, since a flatter band nearby can outweigh that state.", "The rest of the states lies in shells that aren't named, such as most elements' outer s, or in no orbital, as between the atoms.", "These states are calculated without spin–orbit coupling, which would split Te 5p.", "The remaining notes are on the crystal's structure and ground state.", "The gap in r²SCAN+rVV10 is typically 20 to 30% too narrow, by our tests."], "values": {"filled_shells": {"Ga 4s": {"electrons_per_atom": 1.2, "centre_eV": -6.62, "lower_mark_eV": -11.2, "upper_mark_eV": -3.0}, "Ga 4p": {"electrons_per_atom": 1.9, "centre_eV": null, "lower_mark_eV": null, "upper_mark_eV": -1.2}, "Te 5s": {"electrons_per_atom": 1.7, "centre_eV": -11.16, "lower_mark_eV": -12.3, "upper_mark_eV": -6.2}, "Te 5p": {"electrons_per_atom": 4.2, "centre_eV": -2.76, "lower_mark_eV": -5.9, "upper_mark_eV": -1.1}}, "shares_within_0.3_eV_of_the_valence_band_top_percent": {"Te 5p": 66, "Ga 4p": 24, "Ga 4s": 6, "Te 5s": 2, "the rest": 2}, "shares_within_0.3_eV_of_the_conduction_band_bottom_percent": {"Te 5p": 36, "Ga 4s": 35, "Ga 4p": 16, "Te 5s": 6, "the rest": 7}, "shares_of_the_highest_filled_state_percent": {"Te 5p": 65, "Ga 4p": 25, "Ga 4s": 6, "Te 5s": 2, "the rest": 2}, "shares_of_the_lowest_empty_state_percent": {"Ga 4s": 40, "Te 5p": 34, "Ga 4p": 12, "Te 5s": 9, "the rest": 6}}, "structure": {"cell": {"a": 17.595, "b": 4.084, "c": 10.542, "beta": 105.27}, "sites": [["Ga", "4i", 0.0629, 0, 0.0825], ["Ga", "4i", 0.2604, 0, 0.6987], ["Ga", "4i", 0.3623, 0, 0.5829], ["Te", "4i", 0.0409, 0, 0.3254], ["Te", "4i", 0.3395, 0, 0.3248], ["Te", "4i", 0.345, 0, 0.9481]], "relaxed_in": "r²SCAN+rVV10", "starting_structure": "a measured one from the Crystallography Open Database"}, "ground_state": {"method": "r²SCAN+rVV10", "program": "our DFT code", "energy_above_hull_meV_per_atom": 0, "magnetic_order": "none"}, "notes_on_the_results": {"notes": ["Part of Ga 4p lies far down, among the s bands, which pull its lower mark down to −11.5 eV, and can pull its centre too, which comes out at −4.16 eV, so neither is given as a value."]}, "run_times": {"this_property": ["Our DFT code, r²SCAN+rVV10 single point with density of states (12 atoms, 147 k-points, 1,176-point k-mesh for the density of states): 94 s on 16 vCPUs (Intel Xeon)."]}}